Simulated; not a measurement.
{"material": "amorphous SiO₂/largely crystalline HfO₂ with an oxide layer of 50% Sc and 50% Ta, at 10.9×10¹⁴ cations/cm²", "family": "thinner and thicker dipole layers between amorphous silica and largely crystalline hafnia", "design": {"dopant": "Ta", "codopant": "Sc", "share": 50, "cations": 12}, "added_cations_1e14_per_cm2": {"Sc": 5.44, "Ta": 5.44}, "method": "Learned potentials made this structure. NEP89 quenched the two films, and PET-MAD relaxed them, and then, with every mass set to 25 u, melted the middle of the stack at 5000 K, held it at 3200 K for 4.5 ps, cooled it to 1400 K in 9 ps and then to 100 K, and relaxed it. r²SCAN at 500 eV (PAW, Γ point, dipole correction) then relaxed it for up to 12 steps, towards 0.12 eV/Å. Atoms tagged 0 stayed where the potentials put them, and those tagged 2 moved as one body. The undoped stacks' and crystalline oxides' values were calculated beforehand in the DFT code, with the same PAW files. A threshold shift is the vacuum step of a blank, which is the same stack with a layer of HfO₂, less this stack's. The blank's layer has as many cations as this one. What HSE06 adds to the blank is taken from a blank with eight. No cell was tested for whether bonds still join the silica to the hafnia.", "check_against_measurements": "At this dose the method failed its check. With La, Al and Y, mean shifts from the blank were 0.37 V off, where predicting no shift gives 0.29, though the three came out in the measured order. From the stack with no layer, which wasn't the check's zero, they were 0.20 V off. The measured values were interpolated or scaled from other doses, and the other elements and quantities are unchecked at this one. Measured with Sc alone, in other stacks: −0.05 V for a whole film of its oxide, with fixed charge taken out (Adachi et al., ECS Transactions 11(4), 157, 2007). Measured with Ta alone, in other stacks: about +0.1 V from a cap of unknown dose (Sato et al., VLSI Symposium 2008).", "limits": "There is no silicon channel, gate metal or fixed charge, and the layer was put at the interface by hand. The potentials have no explicit long-range electrostatics. PET-MAD's energies favour large dipoles more than r²SCAN's do, so it probably exaggerates differences between layers. The slab's free faces can set its gap. The melt's height is fixed by an assumed volume for each oxide, which the added thickness mostly repeats.", "note": "This is one small glass. Its step scatters from glass to glass by 0.6 to 1.2 V, depending on the layer, so only the mean of many is a prediction. A state's shares are as the DFT code divides it among the atoms, and another division would give other shares.", "zero_of_the_shifts": "The blank only adds HfO₂ to HfO₂, which should shift nothing, yet its vacuum step lies 0.41 ± 0.05 V from that of the stack with no layer, for an unknown cause. So the zero of these shifts is unsure by about that much, and those from the blank were mostly more negative than the measured ones. This layer's mean shift is negative from the blank and positive from the stack with no layer, so the calculation doesn't show which way it moves a threshold.", "threshold_shift_of_all_cells_V": {"mean": -0.111, "standard_error": 0.075, "cells": 128, "mean_from_the_stack_with_no_layer": 0.299}, "r2SCAN": {"vacuum_step_hafnia_less_silica_eV": -0.945, "slab_gap_eV": 3.626, "highest_filled_state_shares": {"Si": 0.0, "O": 0.95, "Hf": 0.04, "Sc": 0.0, "Ta": 0.0}, "lowest_empty_state_shares": {"Si": 0.02, "O": 0.23, "Hf": 0.01, "Sc": 0.64, "Ta": 0.1}, "threshold_shift_V": -0.37, "largest_force_left_eV_per_angstrom": 0.243, "dopants": {"Sc": {"effective_coordination_number": 4.37, "oxygen_bond_angstrom": 2.053, "share_of_its_oxygens_on_Si": 0.55, "share_of_its_oxygens_on_Hf": 0.35}, "Ta": {"effective_coordination_number": 4.81, "oxygen_bond_angstrom": 1.933, "share_of_its_oxygens_on_Si": 0.1, "share_of_its_oxygens_on_Hf": 0.72}}, "Si_O_Si_bridges": 41, "oxygens_on_one_Si": 14, "O_O_bonds": 0}, "structure_from_the_learned_potentials": {"cell_angstrom": [10.5, 10.5, 31.0], "elements": "Si Si Si Si O Si O O O O O O O O Si O Si O O O O Si Si O Si O Si Si O Si O Si O O Si O O Si Si O Si O O O Si O Si O O O O O O O O Si O O O Si O O O O O O Si O O O Si O O O O Hf Hf Hf O O Hf O Hf O Hf O O Hf O O Hf Hf O O Hf Hf O O Hf Hf O O O O Hf O O Hf O Hf O O Hf O O O O O O O Hf O O O O Hf Hf O O O O O Hf Hf O O O O O O O O Hf Hf O Sc O O O O Ta O Ta Sc Sc O O Sc O O Ta Ta O O Ta O Sc O O Sc O O O O O Ta O O O O", "tags": "101101010100101010011001100100000010100100011100110111110010110101011110122222222111122111122121111111221112212121212212111211212211122212122222111111111111111111111111111111111111", "positions_angstrom": [[3.941, 1.233, 14.219], [0.029, 0.477, 6.484], [5.532, 1.203, 11.363], [1.682, 9.796, 10.889], [0.359, 4.674, 5.845], [9.013, 4.128, 11.409], [9.82, 3.483, 7.867], [5.138, 0.022, 10.308], [0.684, 6.24, 8.055], [7.085, 1.026, 11.76], [0.181, 1.954, 5.832], [3.672, 9.9, 8.136], [0.138, 7.151, 10.503], [10.15, 7.222, 5.856], [4.698, 3.86, 9.775], [7.643, 7.976, 5.934], [10.359, 5.952, 9.462], [6.54, 6.491, 7.732], [8.519, 3.264, 5.564], [8.584, 10.083, 10.12], [4.592, 1.204, 12.7], [5.299, 6.483, 8.744], [2.772, 0.63, 7.535], [5.384, 2.638, 10.586], [8.463, 0.167, 11.656], [7.267, 3.893, 7.786], [9.726, 9.904, 9.005], [0.527, 7.411, 12.065], [4.418, 3.445, 8.235], [9.18, 8.419, 6.36], [9.658, 9.838, 5.685], [4.358, 3.107, 6.665], [4.987, 6.878, 5.653], [2.139, 1.494, 8.763], [6.6, 5.621, 12.96], [1.559, 10.446, 6.692], [1.364, 8.075, 15.452], [0.732, 6.16, 6.424], [6.57, 6.749, 6.144], [5.154, 7.982, 9.392], [3.713, 6.039, 6.316], [9.44, 8.628, 7.979], [3.912, 6.239, 7.92], [4.659, 0.195, 15.213], [4.291, 9.355, 9.554], [9.737, 7.24, 13.077], [8.556, 4.02, 8.741], [9.779, 0.637, 7.929], [0.232, 2.53, 14.757], [6.976, 7.203, 12.704], [2.232, 6.563, 5.923], [1.931, 0.83, 11.328], [5.515, 5.272, 9.796], [4.179, 2.813, 14.763], [8.456, 3.223, 10.156], [8.232, 7.983, 13.357], [7.074, 5.351, 5.493], [8.817, 5.601, 9.064], [7.731, 4.96, 11.914], [9.993, 3.36, 6.256], [10.485, 4.646, 10.588], [8.544, 8.805, 18.434], [3.708, 4.437, 5.968], [3.038, 9.006, 10.52], [3.584, 1.677, 6.576], [3.254, 4.141, 10.483], [7.146, 3.866, 6.162], [9.592, 3.505, 12.785], [1.568, 6.343, 12.753], [0.677, 9.713, 9.64], [9.473, 3.529, 14.423], [5.812, 2.971, 5.931], [7.743, 2.856, 21.465], [0.773, 6.666, 25.454], [7.776, 6.666, 25.447], [4.276, 0.047, 23.976], [6.025, 2.712, 25.077], [7.775, 0.049, 23.978], [6.025, 4.182, 23.684], [9.528, 6.711, 23.491], [9.524, 2.712, 25.083], [5.767, 2.176, 17.057], [4.23, 9.562, 20.232], [7.373, 5.434, 21.759], [0.788, 9.844, 20.076], [6.026, 6.71, 23.491], [9.526, 4.183, 23.693], [7.627, 4.39, 19.966], [10.186, 10.364, 15.706], [4.34, 5.474, 21.808], [7.741, 2.313, 16.885], [7.776, 5.297, 23.974], [7.771, 3.86, 25.504], [6.048, 0.279, 19.852], [0.776, 5.299, 23.979], [7.896, 5.846, 16.22], [2.566, 0.54, 19.835], [2.541, 5.079, 14.966], [4.335, 4.352, 19.935], [2.537, 1.782, 21.404], [4.277, 0.352, 21.832], [0.621, 5.748, 18.942], [2.522, 1.463, 23.494], [2.524, 9.435, 23.693], [9.459, 1.79, 21.416], [0.79, 0.308, 21.845], [2.326, 0.985, 14.277], [0.773, 0.05, 23.98], [6.027, 1.46, 23.494], [4.887, 7.002, 18.169], [2.522, 6.714, 23.496], [1.117, 5.55, 21.657], [4.275, 5.298, 23.975], [2.366, 8.642, 20.613], [4.277, 6.664, 25.45], [4.25, 2.855, 21.432], [9.524, 9.434, 23.688], [4.276, 3.857, 25.502], [9.873, 1.94, 17.356], [6.026, 9.432, 23.687], [6.02, 1.74, 21.334], [7.814, 4.261, 17.593], [10.082, 8.291, 20.43], [0.775, 1.417, 25.454], [2.121, 2.871, 16.778], [7.75, 9.56, 20.163], [2.525, 2.711, 25.08], [5.871, 8.21, 19.679], [7.774, 9.108, 25.504], [0.772, 9.109, 25.505], [3.405, 6.261, 19.599], [6.001, 3.158, 19.716], [2.795, 6.881, 21.412], [2.524, 7.962, 25.081], [4.276, 9.106, 25.504], [0.775, 3.86, 25.507], [7.779, 0.368, 21.825], [7.775, 1.417, 25.453], [4.137, 9.236, 18.114], [4.274, 1.415, 25.449], [2.525, 4.184, 23.691], [9.525, 1.463, 23.497], [6.026, 7.96, 25.077], [9.524, 7.961, 25.077], [7.022, 5.318, 14.506], [5.408, 0.289, 16.999], [4.507, 8.049, 21.717], [1.858, 3.23, 12.348], [9.571, 3.553, 19.937], [8.161, 2.844, 15.05], [0.778, 4.375, 20.218], [2.12, 0.165, 16.925], [0.708, 1.313, 16.253], [1.864, 2.653, 10.328], [0.921, 1.608, 12.983], [1.043, 8.94, 12.13], [0.982, 8.567, 18.259], [0.867, 6.303, 14.774], [7.502, 8.186, 21.58], [4.285, 4.698, 17.672], [9.816, 7.238, 18.809], [2.286, 8.741, 16.924], [5.924, 5.731, 19.707], [0.765, 2.834, 21.611], [3.45, 3.898, 16.149], [8.308, 9.43, 12.694], [3.082, 4.77, 12.632], [9.769, 4.999, 15.05], [9.513, 7.006, 16.881], [8.718, 9.204, 16.432], [7.418, 0.207, 16.798], [6.452, 6.886, 17.016], [9.484, 0.439, 19.901], [2.398, 3.505, 19.78], [8.519, 6.166, 19.469], [6.154, 6.935, 21.372], [5.046, 5.229, 12.704], [9.781, 0.968, 12.031], [8.095, 7.982, 14.959], [3.403, 7.221, 16.852]]}, "structure_after_r2SCAN": {"cell_angstrom": [10.5, 10.5, 31.0], "elements": "Si Si Si Si O Si O O O O O O O O Si O Si O O O O Si Si O Si O Si Si O Si O Si O O Si O O Si Si O Si O O O Si O Si O O O O O O O O Si O O O Si O O O O O O Si O O O Si O O O O Hf Hf Hf O O Hf O Hf O Hf O O Hf O O Hf Hf O O Hf Hf O O Hf Hf O O O O Hf O O Hf O Hf O O Hf O O O O O O O Hf O O O O Hf Hf O O O O O Hf Hf O O O O O O O O Hf Hf O Sc O O O O Ta O Ta Sc Sc O O Sc O O Ta Ta O O Ta O Sc O O Sc O O O O O Ta O O O O", "tags": "101101010100101010011001100100000010100100011100110111110010110101011110122222222111122111122121111111221112212121212212111211212211122212122222111111111111111111111111111111111111", "positions_angstrom": [[4.012, 1.016, 14.23], [0.029, 0.477, 6.484], [5.514, 1.146, 11.355], [1.688, 9.714, 10.879], [0.359, 4.674, 5.845], [9.061, 4.064, 11.345], [9.82, 3.483, 7.867], [5.152, -0.011, 10.28], [0.684, 6.24, 8.055], [7.092, 1.117, 11.682], [0.181, 1.954, 5.832], [3.672, 9.9, 8.136], [0.345, 7.1, 10.397], [10.15, 7.222, 5.856], [4.636, 3.863, 9.78], [7.643, 7.976, 5.934], [10.387, 5.912, 9.434], [6.54, 6.491, 7.732], [8.519, 3.264, 5.564], [8.564, 10.092, 10.088], [4.668, 0.877, 12.74], [5.299, 6.483, 8.744], [2.772, 0.63, 7.535], [5.185, 2.599, 10.661], [8.41, 0.161, 11.62], [7.267, 3.893, 7.786], [9.726, 9.904, 9.005], [0.552, 7.329, 11.992], [4.418, 3.445, 8.235], [9.18, 8.419, 6.36], [9.658, 9.838, 5.685], [4.358, 3.107, 6.665], [4.987, 6.878, 5.653], [2.139, 1.494, 8.763], [6.63, 5.504, 12.932], [1.559, 10.446, 6.692], [2.014, 8.201, 14.973], [0.732, 6.16, 6.424], [6.57, 6.749, 6.144], [5.176, 7.978, 9.383], [3.713, 6.039, 6.316], [9.44, 8.628, 7.979], [3.912, 6.239, 7.92], [4.479, -0.121, 15.352], [4.292, 9.332, 9.536], [9.582, 7.189, 12.644], [8.556, 4.02, 8.741], [9.779, 0.637, 7.929], [0.538, 2.656, 14.65], [6.879, 7.1, 12.62], [2.232, 6.563, 5.923], [1.955, 0.735, 11.349], [5.498, 5.254, 9.795], [4.422, 2.553, 14.679], [8.457, 3.173, 10.114], [8.183, 7.915, 13.113], [7.074, 5.351, 5.493], [8.817, 5.601, 9.064], [7.788, 4.852, 11.916], [9.993, 3.36, 6.256], [10.508, 4.596, 10.518], [9.38, 8.847, 17.872], [3.708, 4.437, 5.968], [3.044, 8.942, 10.488], [3.584, 1.677, 6.576], [3.179, 4.198, 10.431], [7.146, 3.866, 6.162], [9.766, 3.361, 12.596], [1.553, 6.272, 12.743], [0.668, 9.701, 9.644], [9.746, 3.532, 14.217], [5.812, 2.971, 5.931], [8.606, 2.873, 20.965], [1.624, 6.7, 24.939], [8.627, 6.699, 24.932], [5.126, 0.08, 23.461], [6.876, 2.745, 24.562], [8.626, 0.082, 23.463], [6.876, 4.216, 23.169], [10.378, 6.744, 22.976], [10.375, 2.745, 24.568], [6.032, 2.099, 16.812], [5.029, 9.573, 19.884], [8.221, 5.489, 21.254], [1.719, 9.938, 19.298], [6.877, 6.743, 22.976], [10.377, 4.216, 23.178], [8.488, 4.452, 19.489], [10.536, 10.535, 15.18], [5.146, 5.514, 21.311], [7.995, 2.403, 16.654], [8.627, 5.33, 23.458], [8.622, 3.893, 24.989], [6.864, 0.301, 19.276], [1.626, 5.332, 23.464], [8.39, 5.917, 15.885], [3.558, 0.601, 19.365], [2.821, 4.978, 14.853], [5.175, 4.352, 19.491], [3.363, 1.837, 20.914], [5.175, 0.404, 21.375], [1.409, 5.665, 18.314], [3.373, 1.496, 22.979], [3.375, 9.468, 23.178], [10.34, 1.793, 20.893], [1.668, 0.377, 21.22], [2.408, 0.863, 14.371], [1.624, 0.083, 23.464], [6.878, 1.493, 22.978], [5.476, 7.092, 17.766], [3.372, 6.747, 22.98], [1.903, 5.619, 21.12], [5.126, 5.331, 23.46], [3.157, 8.712, 20.159], [5.128, 6.697, 24.934], [5.132, 2.88, 20.956], [10.375, 9.467, 23.172], [5.127, 3.89, 24.987], [10.004, 1.911, 17.116], [6.877, 9.465, 23.172], [6.891, 1.762, 20.822], [8.346, 4.338, 17.229], [10.978, 8.358, 19.781], [1.625, 1.45, 24.939], [2.425, 2.841, 16.693], [8.608, 9.589, 19.64], [3.376, 2.744, 24.564], [6.606, 8.243, 19.242], [8.624, 9.141, 24.989], [1.623, 9.142, 24.99], [4.133, 6.261, 19.146], [6.876, 3.162, 19.195], [3.567, 6.94, 20.936], [3.375, 7.995, 24.566], [5.127, 9.14, 24.988], [1.626, 3.893, 24.992], [8.6, 0.378, 21.29], [8.626, 1.45, 24.938], [4.764, 9.182, 17.796], [5.125, 1.448, 24.933], [3.376, 4.217, 23.175], [10.375, 1.496, 22.982], [6.876, 7.993, 24.562], [10.375, 7.994, 24.562], [7.151, 5.29, 14.459], [5.922, 0.206, 16.9], [5.297, 8.065, 21.305], [2.007, 3.054, 12.36], [10.416, 3.571, 19.434], [8.416, 2.856, 14.814], [1.616, 4.406, 19.704], [1.996, 0.149, 17.22], [0.962, 1.356, 16.165], [1.873, 2.604, 10.372], [0.94, 1.376, 13.024], [1.066, 8.862, 12.124], [1.985, 8.28, 17.703], [1.224, 6.336, 14.847], [8.36, 8.19, 21.018], [4.843, 4.668, 17.268], [10.708, 7.272, 18.248], [3.114, 8.86, 16.278], [6.707, 5.761, 19.242], [1.594, 2.901, 21.126], [3.797, 3.787, 15.97], [8.056, 9.416, 12.588], [3.088, 4.692, 12.572], [10.024, 5.057, 14.668], [10.292, 7.008, 16.281], [9.162, 9.307, 15.944], [7.814, 0.23, 16.386], [7.123, 7.053, 16.805], [10.329, 0.428, 19.395], [3.249, 3.511, 19.354], [9.386, 6.195, 18.907], [6.961, 6.974, 20.877], [5.102, 5.028, 12.7], [9.77, 0.834, 12.08], [8.341, 7.931, 14.718], [4.195, 7.359, 16.199]]}, "run_times": ["melt and quench of 2 cells with the learned potential PET-MAD, 64 runs (180 atoms): 2,666 to 7,675 s each on 4 vCPUs (AMD EPYC, Intel Xeon).", "r²SCAN relaxation, 128 runs (180 atoms): 144 to 955 s each on 16 vCPUs (AMD EPYC, Intel Xeon).", "HSE06 single point, 4 runs (180 atoms): 532 to 933 s each on 16 vCPUs (AMD EPYC)."]}